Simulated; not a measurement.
{"material": "amorphous Ge₁₇Te₈₃", "nominal_atomic_percent": {"Ge": 17.0, "Te": 83.0}, "how_its_cells_were_made": "A learned potential (a NEP) cooled 6 melts of about 100 atoms (starting temperature 1200 K) at 0.7 K/ps, under 0.3 GPa, and another, PET-MAD, annealed them. VASP, in r²SCAN+rVV10 without spin, then relaxed each glass's atoms and volume at 0 K. The melts were cooled under a load, which was chosen to bring six trial glasses near their measured densities. So fast a quench leaves more disorder than a real glass has, and the composition may really crystallise or unmix.", "cell": "Number 4 of 6. One cell's values scatter about the glass's.", "atoms_in_the_cell": {"Ge": 17, "Te": 83}, "structure": {"method": "A learned potential's quench, last relaxed in r²SCAN+rVV10 by our DFT code.", "cubic_cell_side_angstrom": 15.263, "positions_angstrom": {"Ge": [[14.62, 14.36, 11.84], [7.63, 12.83, 10.35], [2.23, 11.28, 2.16], [9.01, 8.72, 1.26], [11.68, 6.8, 14.36], [3.74, 0.37, 0.3], [2.16, 3.46, 1.41], [10.99, 8.35, 7.51], [0.26, 2.33, 0.12], [2.45, 10.82, 6.0], [2.66, 1.1, 11.78], [12.67, 7.75, 10.82], [1.89, 9.17, 14.08], [12.96, 13.98, 4.3], [15.09, 6.52, 1.3], [8.66, 1.27, 10.26], [3.97, 11.79, 9.3]], "Te": [[5.44, 0.75, 6.92], [14.41, 5.82, 10.55], [2.15, 3.0, 8.68], [6.86, 15.06, 11.55], [11.46, 8.33, 4.97], [5.08, 8.35, 0.89], [7.51, 10.76, 11.94], [13.83, 2.34, 2.13], [6.17, 6.12, 12.81], [1.3, 14.64, 0.54], [12.11, 3.61, 11.27], [7.81, 3.67, 9.79], [1.49, 6.89, 6.41], [3.87, 2.9, 6.05], [3.54, 6.21, 4.51], [11.16, 10.18, 1.02], [3.89, 2.22, 13.77], [7.77, 3.87, 12.67], [6.16, 6.53, 2.64], [13.09, 1.44, 6.69], [2.79, 5.55, 0.01], [8.74, 7.72, 3.71], [10.14, 7.23, 11.12], [10.33, 10.63, 11.95], [3.35, 11.3, 15.11], [0.02, 4.98, 14.29], [1.95, 13.9, 12.19], [13.79, 0.89, 13.77], [14.02, 4.13, 8.24], [12.1, 0.18, 0.81], [10.39, 6.0, 8.58], [4.49, 11.47, 11.82], [9.63, 12.48, 0.41], [4.34, 5.73, 9.09], [10.66, 0.01, 3.86], [9.77, 4.91, 5.79], [0.23, 8.48, 3.83], [11.98, 12.55, 6.33], [6.17, 12.64, 8.17], [3.88, 1.85, 2.5], [5.85, 14.07, 0.24], [14.13, 6.0, 6.18], [5.84, 4.87, 5.84], [0.61, 2.56, 11.15], [6.54, 7.39, 9.64], [13.74, 12.09, 12.88], [3.23, 13.3, 6.27], [10.14, 13.11, 9.6], [15.14, 10.63, 5.58], [11.39, 3.42, 4.06], [4.37, 1.71, 9.9], [9.92, 12.45, 3.62], [9.41, 0.1, 8.06], [8.01, 2.91, 6.7], [12.36, 6.66, 1.63], [0.38, 4.43, 3.11], [0.52, 10.36, 12.01], [3.72, 9.92, 3.86], [7.92, 11.82, 5.38], [7.01, 8.2, 6.99], [5.78, 12.89, 3.91], [3.1, 9.58, 8.19], [7.05, 10.36, 0.68], [14.95, 0.19, 5.16], [12.28, 4.22, 13.97], [2.08, 13.77, 3.04], [7.53, 0.91, 14.92], [15.13, 10.25, 1.65], [10.48, 1.4, 12.11], [2.19, 13.66, 8.86], [6.56, 0.23, 4.35], [7.51, 2.79, 1.8], [13.49, 8.48, 13.22], [13.48, 13.1, 1.76], [8.92, 9.9, 8.01], [14.13, 12.9, 8.06], [9.88, 4.14, 1.75], [3.65, 5.45, 11.81], [9.03, 6.78, 14.74], [10.47, 13.16, 13.12], [13.83, 0.11, 9.29], [12.95, 9.45, 8.87], [3.75, 8.73, 12.07]]}}, "density": {"method": "The volume that VASP's r²SCAN+rVV10 gave after the learned potential's quench.", "known_error": "It was about 4% under the measured density in 32 chalcogenide glasses and films.", "g_per_cm3": 5.52}, "thermal_conductivity": {"method": "Calculated by the harmonic theory of Allen and Feldman, in r²SCAN+rVV10 without spin, by our plane-wave PAW DFT code. That relaxed the cell's atoms again at its volume, to 0.003 eV/Å, and found its force constants by perturbation theory, at 300 eV and Γ. They were interpolated to 4×4×4 wavevectors. The long-ranged forces of the Born charges are left out in this cell, where the filled and empty levels at that k-point, which may be a defect's, lie within 0.5 eV, and the levels there are smeared by 0.05 eV. A mode's diffusivity sums its couplings to the others by the heat flux, and we gave that sum's delta function a Gaussian's standard deviation of 0.26 meV, which is four spacings of the lower half of the modes. The modes have Bose–Einstein statistics, and the structure is frozen at every temperature. Anharmonicity, the long free paths of sound waves, any electrons' heat and a film's interfaces are left out.", "known_error": "It usually reads low, and it failed its check on changes. For about 35 chalcogenide glasses and films at room temperature, it gave a median of about 0.75 of the measured value, and 0.6 to 1.15 for eight in ten. Most bulk selenides read about 0.7, as did Ge₂Sb₂Te₅, the best-measured film, while one laboratory's films and two Te-rich glasses mostly read high. It followed the changes among bulk Ge–Ga–Se glasses, but among like tellurides it did worse than assuming none. Other temperatures are unchecked, and many such glasses soften or crystallise below 600 K.", "at_300_k_w_per_m_k": 0.123, "along_x_y_and_z_at_300_k_w_per_m_k": [0.112, 0.12, 0.137], "by_temperature_w_per_m_k": {"100 K": 0.117, "150 K": 0.121, "200 K": 0.122, "250 K": 0.123, "300 K": 0.123, "400 K": 0.123, "500 K": 0.123, "600 K": 0.123}}, "run_times": ["r²SCAN+rVV10 relaxation, perturbation theory and Allen–Feldman sums in our DFT code (100 atoms): 3,310 s on 16 vCPUs (AMD EPYC)."]}